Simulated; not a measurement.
{"material": "amorphous SiO₂/largely crystalline HfO₂ with an oxide layer of 75% Mg and 25% Ge", "family": "dipole layers between amorphous silica and largely crystalline hafnia", "design": {"dopant": "Ge", "codopant": "Mg", "share": 75}, "added_cations_1e14_per_cm2": {"Ge": 1.81, "Mg": 5.44}, "method": "Learned potentials made this structure. NEP89 quenched the two films, and PET-MAD relaxed them, and then, with every mass set to 25 u, melted the middle of the stack at 5000 K, held it at 3200 K for 4.5 ps, cooled it to 1400 K in 9 ps and then to 100 K, and relaxed it. r²SCAN at 500 eV (PAW, Γ point, dipole correction) then relaxed it for up to 12 steps, towards 0.12 eV/Å. Atoms tagged 0 stayed where the potentials put them, and those tagged 2 moved as one body. The undoped stacks' and crystalline oxides' values were calculated beforehand in the DFT code, with the same PAW files. A threshold shift is the vacuum step of a blank, which is the same stack with a layer of HfO₂, less this stack's.", "check_against_measurements": "This method missed its check: for six elements, differences between mean shifts were 0.32 V off, where 0.25 was allowed and predicting no change gives 0.44. That supports a large change's direction, and not its size. The other quantities are unchecked. No measured shift was compared for Ge.", "limits": "There is no silicon channel, gate metal or fixed charge, and the layer was put at the interface by hand. The potentials have no explicit long-range electrostatics. PET-MAD's energies favour large dipoles more than r²SCAN's do, so it probably exaggerates differences between layers. The slab's free faces can set its gap. The melt's height is fixed by an assumed volume for each oxide, which the added thickness mostly repeats.", "note": "This is one small glass. Its step scatters from glass to glass by 0.6 to 1.2 V, depending on the layer, so only the mean of many is a prediction. A state's shares are as the DFT code divides it among the atoms, and another division would give other shares.", "zero_of_the_shifts": "The blank only adds HfO₂ to HfO₂, which should shift nothing, yet its vacuum step lies 0.26 ± 0.05 V from that of the stack with no layer, for an unknown cause. So the zero of these shifts is unsure by about that much, and those from the blank were mostly more negative than the measured ones.", "threshold_shift_of_all_cells_V": {"mean": -0.305, "standard_error": 0.086, "cells": 127, "mean_from_the_stack_with_no_layer": -0.042}, "r2SCAN": {"vacuum_step_hafnia_less_silica_eV": -0.694, "slab_gap_eV": 3.595, "highest_filled_state_shares": {"Si": 0.0, "O": 0.95, "Hf": 0.05, "Mg": 0.0, "Ge": 0.0}, "lowest_empty_state_shares": {"Si": 0.12, "O": 0.55, "Hf": 0.01, "Mg": 0.05, "Ge": 0.28}, "threshold_shift_V": -0.814, "largest_force_left_eV_per_angstrom": 0.283, "dopants": {"Ge": {"effective_coordination_number": 3.93, "oxygen_bond_angstrom": 1.758, "share_of_its_oxygens_on_Si": 0.62, "share_of_its_oxygens_on_Hf": 0.38}, "Mg": {"effective_coordination_number": 3.73, "oxygen_bond_angstrom": 2.003, "share_of_its_oxygens_on_Si": 0.65, "share_of_its_oxygens_on_Hf": 0.55}}, "Si_O_Si_bridges": 38, "oxygens_on_one_Si": 20, "O_O_bonds": 0}, "structure_from_the_learned_potentials": {"cell_angstrom": [10.5, 10.5, 29.0], "elements": "Si O O O O O O Si O Si O O Si O Si Si O O O O O O O Si O Si Si Si O Si O O Si O Si O O O Si Si O O O O O O Si Si O O O O O O Si Si O O O O O Si Si O O O O Si O Si O Si O Hf Hf O Hf Hf Hf O O Hf Hf O O Hf Hf O Hf O O O O O O O Hf O Hf Hf O O O Hf O O O O O O Hf O O Hf O O O Hf O O O Hf O O O Hf O Hf O O O O O O O Hf Hf O Hf Hf O O O O O Mg O O Mg Ge Mg O Mg O O O O Ge O Mg Mg O", "tags": "000101010101000101100110101010011100000101101001111000110010110010111110122221212221221211212122211112212211221111111222222112211121212112212111111111111111111111", "positions_angstrom": [[4.192, 7.309, 6.603], [10.113, 2.678, 7.279], [5.676, 0.878, 5.481], [7.47, 3.65, 14.598], [7.445, 2.252, 6.986], [7.429, 1.166, 13.557], [2.158, 2.069, 6.757], [6.736, 8.13, 11.778], [2.629, 6.923, 6.375], [4.188, 1.897, 17.12], [1.363, 6.406, 8.703], [2.532, 4.705, 11.198], [7.486, 5.762, 8.937], [6.693, 7.176, 8.824], [5.198, 10.013, 6.3], [9.156, 9.138, 10.465], [8.448, 8.192, 6.736], [7.271, 5.145, 10.47], [2.208, 7.61, 10.604], [10.499, 6.681, 6.336], [5.989, 3.708, 5.613], [2.976, 2.137, 11.212], [4.846, 6.003, 10.234], [3.377, 1.341, 7.553], [6.294, 9.639, 17.77], [1.363, 6.176, 7.076], [5.582, 9.748, 16.316], [5.959, 2.256, 6.363], [5.185, 0.781, 10.323], [1.162, 3.162, 7.439], [6.44, 9.789, 7.321], [0.592, 2.997, 11.549], [1.947, 3.285, 10.635], [9.119, 0.003, 11.287], [8.837, 1.728, 7.584], [5.156, 6.067, 6.243], [8.263, 9.516, 9.139], [6.666, 4.734, 7.983], [5.213, 7.354, 9.441], [3.334, 5.226, 12.522], [4.788, 8.552, 5.697], [9.676, 2.06, 14.316], [6.406, 6.673, 12.379], [4.737, 2.256, 7.463], [9.221, 9.738, 14.235], [1.644, 3.34, 8.995], [6.424, 5.077, 6.389], [7.632, 10.132, 13.951], [6.859, 9.9, 15.361], [8.251, 6.967, 19.646], [4.903, 4.652, 12.344], [8.926, 6.031, 8.254], [8.643, 1.626, 9.191], [3.774, 10.405, 6.969], [8.229, 2.606, 13.692], [0.782, 7.021, 10.077], [4.245, 7.67, 8.2], [7.83, 5.786, 5.888], [5.582, 8.456, 10.633], [1.404, 4.589, 6.752], [10.454, 6.024, 10.962], [5.906, 5.491, 11.383], [8.938, 6.659, 6.743], [8.978, 0.225, 6.971], [4.322, 10.002, 19.836], [2.813, 1.052, 9.05], [8.519, 3.112, 12.169], [3.605, 0.761, 10.528], [3.121, 9.974, 11.546], [10.49, 8.603, 14.39], [10.469, 8.451, 9.88], [8.029, 9.513, 7.529], [10.054, 1.529, 17.437], [9.652, 1.534, 23.092], [4.405, 9.367, 21.991], [0.906, 7.928, 23.516], [6.153, 1.532, 23.093], [0.864, 3.015, 18.044], [9.652, 6.783, 23.091], [4.5, 0.498, 16.239], [2.654, 8.25, 21.699], [7.902, 9.37, 21.995], [2.654, 6.78, 23.088], [4.568, 8.517, 16.022], [0.9, 5.487, 23.458], [0.904, 4.116, 21.99], [9.644, 5.587, 19.303], [7.898, 5.49, 23.465], [7.977, 8.133, 18.187], [0.839, 1.579, 19.575], [7.904, 2.682, 23.519], [4.459, 4.285, 19.871], [6.154, 3.002, 21.703], [0.82, 9.491, 19.772], [7.905, 7.931, 23.519], [4.403, 7.928, 23.517], [7.902, 4.12, 21.993], [4.696, 5.726, 15.643], [10.281, 5.55, 15.766], [6.192, 0.284, 19.446], [7.681, 1.676, 19.3], [2.654, 3.0, 21.698], [4.401, 2.679, 23.517], [2.775, 5.504, 19.377], [7.899, 0.24, 23.467], [9.642, 0.281, 21.508], [9.953, 4.455, 17.59], [9.828, 7.177, 14.602], [0.906, 2.678, 23.516], [2.649, 0.276, 21.506], [2.901, 4.796, 15.918], [2.36, 9.474, 17.736], [6.678, 7.114, 17.072], [6.349, 3.603, 19.182], [2.699, 1.615, 17.741], [2.564, 4.267, 17.845], [0.9, 4.278, 19.812], [0.904, 9.366, 21.991], [9.652, 8.254, 21.703], [6.149, 0.279, 21.507], [0.9, 0.237, 23.46], [4.403, 4.117, 21.99], [2.65, 5.526, 21.506], [7.849, 9.62, 19.823], [4.296, 3.111, 16.088], [6.154, 6.78, 23.092], [6.148, 5.529, 21.505], [2.426, 0.199, 19.357], [5.231, 1.865, 18.382], [1.08, 6.761, 19.134], [4.404, 0.237, 23.463], [6.487, 4.326, 17.511], [6.154, 8.253, 21.704], [1.597, 1.156, 14.836], [9.641, 5.53, 21.506], [1.026, 2.865, 14.0], [9.51, 0.604, 19.246], [9.653, 3.004, 21.703], [2.654, 1.531, 23.09], [0.716, 8.324, 17.909], [4.403, 5.486, 23.462], [9.579, 6.982, 17.396], [8.096, 4.277, 19.886], [1.173, 3.595, 15.882], [3.268, 6.868, 12.826], [7.033, 0.611, 9.954], [2.723, 4.381, 13.817], [9.525, 9.512, 17.915], [6.037, 4.178, 15.683], [4.987, 6.971, 16.852], [2.491, 10.255, 15.921], [6.764, 9.263, 12.903], [9.743, 4.716, 12.093], [1.569, 6.295, 16.113], [10.35, 4.612, 13.958], [3.896, 6.68, 18.176], [1.095, 8.733, 13.164], [2.47, 8.386, 12.1], [8.237, 8.015, 11.197], [9.508, 1.881, 10.967], [10.242, 0.666, 15.652], [0.716, 9.196, 15.747]]}, "structure_after_r2SCAN": {"cell_angstrom": [10.5, 10.5, 29.0], "elements": "Si O O O O O O Si O Si O O Si O Si Si O O O O O O O Si O Si Si Si O Si O O Si O Si O O O Si Si O O O O O O Si Si O O O O O O Si Si O O O O O Si Si O O O O Si O Si O Si O Hf Hf O Hf Hf Hf O O Hf Hf O O Hf Hf O Hf O O O O O O O Hf O Hf Hf O O O Hf O O O O O O Hf O O Hf O O O Hf O O O Hf O O O Hf O Hf O O O O O O O Hf Hf O Hf Hf O O O O O Mg O O Mg Ge Mg O Mg O O O O Ge O Mg Mg O", "tags": "000101010101000101100110101010011100000101101001111000110010110010111110122221212221221211212122211112212211221111111222222112211121212112212111111111111111111111", "positions_angstrom": [[4.192, 7.309, 6.603], [10.113, 2.678, 7.279], [5.676, 0.878, 5.481], [7.187, 3.927, 13.743], [7.445, 2.252, 6.986], [7.536, 1.413, 12.657], [2.158, 2.069, 6.757], [6.812, 8.201, 11.704], [2.629, 6.923, 6.375], [4.308, 2.519, 16.635], [1.363, 6.406, 8.703], [2.615, 4.89, 10.911], [7.486, 5.762, 8.937], [6.693, 7.176, 8.824], [5.198, 10.013, 6.3], [9.245, 9.175, 10.374], [8.448, 8.192, 6.736], [7.33, 5.224, 10.512], [2.339, 7.91, 10.357], [10.499, 6.681, 6.336], [5.989, 3.708, 5.613], [3.378, 2.398, 11.006], [4.906, 6.003, 10.245], [3.377, 1.341, 7.553], [6.41, 10.283, 17.26], [1.363, 6.176, 7.076], [5.68, 10.409, 15.817], [5.959, 2.256, 6.363], [5.339, 0.802, 10.174], [1.162, 3.162, 7.439], [6.44, 9.789, 7.321], [0.936, 2.913, 11.558], [2.152, 3.371, 10.56], [9.322, 0.044, 11.181], [8.837, 1.728, 7.584], [5.156, 6.067, 6.243], [8.263, 9.516, 9.139], [6.666, 4.734, 7.983], [5.213, 7.354, 9.441], [3.315, 5.475, 12.249], [4.788, 8.552, 5.697], [9.459, 2.384, 14.084], [6.528, 6.756, 12.385], [4.737, 2.256, 7.463], [9.27, 10.146, 13.92], [1.644, 3.34, 8.995], [6.424, 5.077, 6.389], [7.733, 10.532, 13.489], [6.929, 10.758, 14.867], [8.39, 7.697, 19.151], [4.863, 4.831, 12.376], [8.926, 6.031, 8.254], [8.643, 1.626, 9.191], [3.774, 10.405, 6.969], [8.209, 2.891, 13.138], [0.907, 7.19, 10.014], [4.245, 7.67, 8.2], [7.83, 5.786, 5.888], [5.59, 8.449, 10.628], [1.404, 4.589, 6.752], [10.668, 6.291, 11.065], [5.955, 5.561, 11.434], [8.938, 6.659, 6.743], [8.978, 0.225, 6.971], [4.489, 10.702, 19.318], [2.813, 1.052, 9.05], [8.85, 3.405, 11.744], [3.784, 0.908, 10.436], [3.272, 10.222, 11.529], [10.529, 9.009, 14.01], [10.515, 8.523, 9.678], [8.029, 9.513, 7.529], [10.153, 2.259, 17.064], [9.838, 2.246, 22.578], [4.59, 10.08, 21.476], [1.091, 8.641, 23.001], [6.338, 2.244, 22.578], [1.026, 3.688, 17.649], [9.838, 7.496, 22.576], [4.541, 1.102, 15.776], [2.84, 8.963, 21.184], [8.087, 10.082, 21.48], [2.839, 7.492, 22.574], [4.751, 9.136, 15.438], [1.085, 6.2, 22.943], [1.089, 4.829, 21.475], [9.806, 6.316, 18.852], [8.084, 6.202, 22.95], [8.121, 8.814, 17.66], [1.012, 2.24, 19.151], [8.09, 3.395, 23.004], [4.67, 4.984, 19.327], [6.339, 3.715, 21.188], [0.939, 10.173, 19.253], [8.09, 8.644, 23.004], [4.588, 8.641, 23.002], [8.087, 4.832, 21.478], [4.78, 6.31, 15.162], [10.359, 6.094, 15.426], [6.356, 0.967, 18.931], [7.824, 2.38, 18.818], [2.839, 3.712, 21.183], [4.586, 3.392, 23.002], [2.99, 6.2, 18.868], [8.084, 0.953, 22.952], [9.827, 0.993, 20.993], [10.061, 5.106, 17.226], [9.79, 7.621, 14.185], [1.091, 3.391, 23.002], [2.834, 0.988, 20.992], [2.966, 5.357, 15.427], [2.485, 10.162, 17.223], [6.847, 7.766, 16.522], [6.56, 4.28, 18.584], [2.861, 2.325, 17.352], [2.723, 4.954, 17.368], [1.098, 4.984, 19.343], [1.089, 10.079, 21.476], [9.837, 8.967, 21.188], [6.334, 0.992, 20.992], [1.085, 0.95, 22.945], [4.588, 4.83, 21.475], [2.835, 6.238, 20.991], [8.03, 10.322, 19.287], [4.373, 3.7, 15.573], [6.339, 7.493, 22.577], [6.333, 6.241, 20.99], [2.581, 0.874, 18.857], [5.428, 2.521, 17.822], [1.272, 7.441, 18.634], [4.589, 0.95, 22.948], [6.717, 4.905, 16.858], [6.34, 8.966, 21.189], [1.46, 1.642, 14.574], [9.826, 6.242, 20.991], [0.82, 3.296, 13.718], [9.661, 1.287, 18.781], [9.838, 3.717, 21.188], [2.839, 2.243, 22.575], [0.866, 8.99, 17.448], [4.588, 6.199, 22.947], [9.738, 7.652, 16.95], [8.246, 5.006, 19.365], [1.214, 4.174, 15.537], [3.316, 7.106, 12.584], [7.223, 0.792, 10.293], [2.543, 4.719, 13.471], [9.655, 10.249, 17.302], [6.077, 4.699, 15.065], [5.151, 7.586, 16.304], [2.569, 10.767, 15.367], [6.84, 9.441, 12.711], [9.353, 5.337, 11.967], [1.663, 6.86, 15.564], [10.075, 4.983, 13.751], [4.092, 7.403, 17.677], [1.112, 9.047, 12.774], [2.576, 8.633, 11.889], [8.338, 8.052, 11.166], [9.813, 1.955, 10.79], [10.179, 1.069, 15.465], [0.84, 9.598, 15.304]]}, "run_times": ["melt and quench of 2 cells with the learned potential PET-MAD, 64 runs (162 atoms): 1,965 to 5,062 s each on 4 vCPUs (AMD EPYC, Intel Xeon).", "r²SCAN relaxation, 128 runs (162 atoms): 95 to 1,274 s each on 16 vCPUs (AMD EPYC, Intel Xeon).", "HSE06 single point, 3 runs (162 atoms): 422 to 584 s each on 16 vCPUs (AMD EPYC)."]}